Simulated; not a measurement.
{"formula": "Y5Pd2Au", "space_group": "I4/mcm", "property": "relaxed structure and formation energy", "method": {"name": "r²SCAN", "program": "our DFT code", "known_error": "On alloys and other crystals with few anions or none in our tests, it missed measured formation enthalpies by 0.05 eV per atom and volumes by 1.5% on average. Its competing phases and elements may have used any of our builds. Put on one zero, their energies agreed within 0.13 meV per atom in nine of ten, but about one magnetic run in fifty ended in another state."}, "notes": ["A learned potential took the relaxation's first steps, and DFT finished it. No distortion of lower symmetry was looked for, except any that an order of spins or orbitals brings, so the crystal may be unstable against one.", "The values with spin–orbit coupling rest on a further run, with no atom moved and the spins started along c. All the others leave it out. In our tests on six compounds, our DFT code and VASP differed by 0.01 eV per atom on average in the coupling's effect on the formation energy.", "The hull is built from a list of measured and predicted phases of these elements, in the same method. Most of those were relaxed by a learned potential and then loosely by DFT, which in a few left the potential's cell as it was.", "In our tests the cohesive energies of 22 transition metals missed by 0.4 eV per atom on average, and a compound carries its elements' errors in proportion.", "The states at the Fermi level are averaged over about 0.1 eV.", "A label such as Y1 counts that element's sites, in the structure's order.", "The formation energy is relative to hcp Y (ferromagnetic in r²SCAN, unlike the real metal; the moments lower that metal by about 40 meV per Y atom), fcc Pd (ferromagnetic in r²SCAN, unlike the real metal; the moments lower that metal by about 10 meV per Pd atom) and fcc Au.", "Our list of phases has no other structure of this formula, so none was compared."], "caution": "Some of these results are doubtful; see the notes after them.", "structure": {"cell": {"a": 7.736, "c": 13.31}, "sites": [["Y", "4c", 0, 0, 0], ["Y", "16l", 0.1624, 0.6624, 0.144], ["Pd", "8h", 0.3673, 0.8673, 0], ["Au", "4a", 0, 0, 0.25]], "relaxed_in": "r²SCAN", "before_relaxation": {"source": "a calculated one from the Alexandria database", "space_group": "I4/mcm", "cell": {"a": 7.765, "c": 13.367}, "sites": [["Y", "4c", 0, 0, 0], ["Y", "16l", 0.1619, 0.6619, 0.144], ["Pd", "8h", 0.3676, 0.8676, 0], ["Au", "4a", 0, 0, 0.25]]}}, "values": {"formation_energy_eV_per_atom": -0.694, "energy_above_hull_meV_per_atom": 37, "cohesive_energy_eV_per_atom": 4.72, "band_gap_eV": 0.0, "states_at_fermi_level_per_eV_per_atom": 0.86, "unenhanced_sommerfeld_coefficient_mJ_per_K2_per_mol_of_atoms": 2.02, "density_g_per_cm3": 7.12, "volume_Å3_per_atom": 24.89, "magnetic_order": "ferromagnetic", "kind_of_order_is_decided_in_this_method": false, "net_moment_μB_per_formula_unit": 0.65, "formation_energy_with_spin_orbit_eV_per_atom": -0.705, "band_gap_with_spin_orbit_eV": 0.0, "states_at_fermi_level_with_spin_orbit_per_eV_per_atom": 0.84, "dimensions_of_bonding": 3, "is_polar": false, "nearest_neighbours_Å": {"Pd–Pd": 2.9, "Y–Pd": 2.95, "Y–Au": 3.22}, "neighbours": {"Y1": "4 Pd at 3.02 Å, 2 Au at 3.33 Å and 8 Y at 3.47 Å", "Y2": "3 Pd (1 at 2.95 and 2 at 2.99 Å), 2 Au at 3.22 Å and 7 Y at 3.41 to 3.83 Å", "Pd": "1 Pd at 2.90 Å and 8 Y (2 at 2.95, 4 at 2.99 and 2 at 3.02 Å)", "Au": "10 Y (8 at 3.22 and 2 at 3.33 Å)"}, "lowest_mixture_of_other_formulas": [{"formula": "Y2Au", "space_group": "Pnma", "share_of_atoms": 0.375, "formation_energy_eV_per_atom": -0.709, "structure_is_from": "the Materials Project"}, {"formula": "YPd", "space_group": "Cmcm", "share_of_atoms": 0.375, "formation_energy_eV_per_atom": -0.921, "structure_is_from": "the Materials Project"}, {"formula": "Y3Pd", "space_group": "Pnma", "share_of_atoms": 0.25, "formation_energy_eV_per_atom": -0.481, "structure_is_from": "the Materials Project"}], "energy_above_that_mixture_meV_per_atom": 37}, "notes_on_the_results": {"notes": ["The magnetic order is undecided, since the lowest states are too close to rank with confidence. DFT often gives a metal weak moments that the real one lacks, so this one's may not be real."]}, "run_times": {"relaxation_and_ground_state": ["Our DFT code, r²SCAN single point, 3 runs (16 atoms): from 14 s (5×5×5 k-mesh, light settings) to 36 s (3×3×3 k-mesh, spin-polarised) on 4 vCPUs (AMD EPYC), summing to 78 s.", "Our DFT code, r²SCAN single point, 8 runs (16 atoms, spin-polarised): from 12 s to 64 s (both of those: 5×5×5 k-mesh, light settings) on 16 vCPUs, summing to 3.4 min.", "Our DFT code, r²SCAN relaxation, 2 runs (16 atoms): 12 s (5×5×5 k-mesh, 6 steps) and 56 s (245 k-points, spin-polarised, 5 steps) on 16 vCPUs (AMD EPYC).", "Our DFT code, r²SCAN single point with band energies (16 atoms, 245 k-points, bands at 70 k-points, spin-polarised): 36 s on 16 vCPUs (AMD EPYC).", "Our DFT code, r²SCAN single point with density of states (16 atoms, 75 k-points, 600-point k-mesh for the density of states, spin-polarised): 29 s on 16 vCPUs (AMD EPYC).", "Our DFT code, r²SCAN+SOC single point with density of states (16 atoms, 75 k-points, 600-point k-mesh for the density of states): 97 s on 16 vCPUs (AMD EPYC).", "Together these used 2.0 vCPU-hours."]}}